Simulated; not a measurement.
{"formula": "BaRuO3", "space_group": "P3m1", "property": "a calculation that gave no result", "of": {"calculation": "the electrons' response", "settings": {"functional": "hse06"}}, "method": {"name": "the electrons' response in HSE06, for the crystal as relaxed in r²SCAN", "program": "dft"}, "notes": ["The remaining notes are on the crystal's structure and ground state.", "r²SCAN can choose the wrong magnetic order, or give one to a crystal that really has none."], "caution": "The crystal's structure or ground state is in some doubt; see the notes after the results.", "structure": {"cell": {"a": 5.76, "c": 5.094}, "sites": [["Ba", "1a", 0, 0, 0], ["Ba", "1b", "1/3", "2/3", 0.4937], ["Ru", "1c", "2/3", "1/3", 0.1703], ["Ru", "1c", "2/3", "1/3", 0.6968], ["O", "3d", 0.5068, 0.4932, 0.9312], ["O", "3d", 0.8151, 0.1849, 0.4317]], "relaxed_in": "r²SCAN", "starting_structure": "a calculated one from the Alexandria database"}, "ground_state": {"method": "r²SCAN", "program": "dft", "energy_above_hull_meV_per_atom": 27, "magnetic_order": "antiferromagnetic", "kind_of_order_is_decided_in_this_method": false}, "notes_on_the_results": {"notes": ["The electrons, or their response, did not reach self-consistency.", "The remaining notes are on the crystal's structure and ground state.", "The crystal lies 27 meV per atom above another structure of this formula, one from the Materials Project in space group P6_3/mmc.", "The magnetic order is undecided, since the states that were compared may fill their orbitals differently.", "Without a U, the gap in r²SCAN of a compound with moments on an open d shell can be several times too narrow.", "The ground state leaves out spin–orbit coupling, which is strong on Ru, and can change or remove the moments, and with them the order and any gap."]}, "run_times": {"this_calculation": ["HSE06 single point (20 atoms, 36 k-points, spin-polarised): 48 s on 16 vCPUs (AMD EPYC).", "HSE06 DFPT permittivity and Born charges with their ground state, stopped by an error, 2 runs (20 atoms, 36 k-points, spin-polarised): 10 to 12 min each on 32 vCPUs (AMD EPYC).", "Together these used 12 vCPU-hours."]}}